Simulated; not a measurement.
{"formula": "Ba2NH", "space_group": "R-3m", "property": "point defect", "of": {"defect": "interstitial N"}, "method": {"name": "r²SCAN supercell at one k-point, searched from several starting structures in PBEsol, relaxed in VASP, given its energies by single points in our DFT code, corrected for its size, and set against HSE06's band edges", "program": "VASP 6.6.1 for the supercells' structures, with our DFT code for their energies, our DFT code for the band edges and the permittivity, and pydefect 0.10.1 for the correction", "known_error": "This sort of defect wasn't checked systematically, but donors' levels deeper than 0.1 eV were 0.4 eV from measured ones on average, and anion vacancies' 0.6 eV; formation energies were 0.5 eV off for Schottky and Frenkel pairs, nearly all in halides, and a like calculation of neutral oxygen vacancies was 0.8 eV off. All those tests but the oxygen vacancies' had VASP's energies for the supercells, and not our DFT code's. The cells weren't relaxed again in our DFT code, which would usually change the energies only slightly. A capture's relaxation and emission peak are more sensitive to that."}, "notes": ["Charges from +3 to −3 were calculated, in a supercell of 48 atoms whose images lie 10.8 Å apart. There, at one mean-value k-point, away from Γ, VASP relaxed 24 defect structures with PBEsol, and then, with r²SCAN, the best at each charge that the defect held. A relaxation stops, often at its first step in the second functional, once it is predicted to gain under 4 meV more in the first or 8 meV in the second, and that gain is counted. One that runs out of steps may have up to 50 meV left. The size correction (after Kumagai and Oba) uses a static permittivity of 15 to 105 by axis.", "The remaining notes are on the crystal's structure and ground state.", "A real form can lie above another if it is made at high pressure or temperature. DFT can also misrank two forms, as r²SCAN puts rutile above anatase, and hcp Co above bcc.", "The gap in r²SCAN is typically 20 to 30% too narrow, by our tests."], "caution": "Some of these results are doubtful; see the notes after them.", "values": {"host_band_gap_eV": 1.98, "stable_charges": [3, 2, 1, -1], "further_charges_may_be_stable": true, "transition_levels": [{"charges": "+3/+2", "above_valence_band_eV": 0.27, "below_conduction_band_eV": 1.71}, {"charges": "+2/+1", "above_valence_band_eV": 0.46, "below_conduction_band_eV": 1.52}, {"charges": "+1/-1", "above_valence_band_eV": 1.02, "below_conduction_band_eV": 0.96}], "formation_energy_with_fermi_level_at_valence_band_top_eV": {"+3": -1.28, "+2": -1.01, "+1": -0.54, "0": 0.49, "-1": 1.5, "-3": 6.07}, "formation_energy_with_fermi_level_in_mid_gap_eV": 0.45, "growth_for_these_energies": {"favours_the_defect": "most", "chemical_potentials_from_elements_at_0_K_eV": {"N": -1.03}, "in_equilibrium_with": ["N₂ gas at 1000 K and 1 bar"]}, "opposite_growth": {"chemical_potentials_from_elements_at_0_K_eV": {"N": -1.55}, "in_equilibrium_with": ["solid BaH₂ from the Materials Project", "solid Ba₂N from the Materials Project"], "adds_to_formation_energy_eV": 0.52}, "unpaired_electrons": {"+3": 0, "+2": 1, "+1": 2, "-1": 0}, "capture_of_a_carrier": {"charge_before": -1, "captures": "hole", "zero_phonon_line_eV": 1.01, "relaxation_energy_eV": 0.53, "mean_phonon_energy_meV": 64, "huang_rhys_factor": 8.2, "classical_barrier_to_nonradiative_capture_eV": 0.11, "emission_peak_if_radiative_eV": 0.48, "emission_width_at_300_K_eV": 0.47}}, "structure": {"cell": {"a": 4.008, "c": 20.714}, "sites": [["Ba", "6c", 0, 0, 0.2609], ["N", "3a", 0, 0, 0], ["H", "3b", 0, 0, 0.5]], "relaxed_in": "r²SCAN", "starting_structure": "a measured one from the Crystallography Open Database"}, "ground_state": {"method": "r²SCAN", "program": "our DFT code", "energy_above_hull_meV_per_atom": 13, "magnetic_order": "none"}, "notes_on_the_results": {"notes": ["Aligned by the mean electrostatic potential, HSE06's valence-band top lies 0.47 eV below r²SCAN's, and its conduction-band bottom 0.20 eV above r²SCAN's, whose gap is 1.31 eV with the supercell's settings. Unless it is said below, a deep level stays put while those edges move, so its depth changes by that edge's shift.", "The formation energies and levels are from single points in our DFT code with r²SCAN, at the same k-point, on the structures that VASP relaxed: the perfect cell's and the defect's at charges of +3, +2, +1, 0, −1, −2 and −3. The elements' energies are our DFT code's too, as the chemical potentials are. The structures, the spins, the orbitals that decide which states count and the relaxation that follows a capture are VASP's. So are r²SCAN's own gap and band edges above.", "The level (+1/−1) takes more than one electron at once, but there the charge 0 lies 0.01 eV higher, so near that a negative U isn't shown.", "At a charge of −1, it has 1 N at 1.32 Å. At a charge of +1, with two unpaired electrons and 74% of the atoms' spin on two N, it has 1 N at 1.24 Å. At a charge of +2, with one unpaired electron and 67% of the atoms' spin on two N, it has 1 N at 1.20 Å. At a charge of +3, it has 1 N at 1.18 Å.", "At a charge of −3 it or the atoms near it can rearrange, but the best such structure that was found misses being stable by 0.60 eV where it comes nearest: it has 6 Ba at 2.65 to 3.07 Å and 1 H at 2.94 Å, and one H atom has moved 2.6 Å away from it.", "From its element at 0 K, whatever else that would form, it costs 1.03 eV less.", "At a charge of −1 the defect can capture a hole from the valence-band top, which frees 1.01 eV. The atoms then move, and give 0.53 eV to phonons, so the emission peaks at 0.48 eV. Of that relaxation, 0.28 eV is the correction for the cell's size, mostly for the ions' polarisation beyond it. The motion and its forces are only those within the cell. By the forces that set off that motion, the phonons' mean energy is 64 meV, and so the Huang–Rhys factor is 8.2. That makes the band 0.43 eV wide at half its height in the cold, and 0.47 eV at 300 K. The two states' parabolas cross 0.11 eV up, which is the classical barrier to capture without light. Any error in HSE06's gap passes into these energies. This capture is at the level (0/−1), 1.01 eV above the valence-band top and 0.97 eV below the conduction-band bottom. That isn't among the levels above, since the state at a charge of 0 misses being stable by 0.01 eV where it comes nearest. In that state, with one unpaired electron and 71% of the atoms' spin on two N, it has 1 N at 1.27 Å. Stiff modes rule the phonons' mean energy, so the Huang–Rhys factor is a lower bound. In our tests in GaN, this method's emission peaks were 0.15 to 0.9 eV too low.", "That near the valence-band top, and at so high a charge, (+3/+2) may not lie in the gap at all, given the error of the correction for the cell's size. The search stops at a charge of +3, though the defect has more electrons to lose. So a level may be missing, and the formation energy too high where the Fermi level is low.", "With the Fermi level at the valence-band top, the formation energy is 5.04 eV at a charge of −2. By these runs that charge is never stable, and in a larger cell the defect may not keep it.", "H₂ and N₂ are taken as no richer than at 1000 K and 1 bar, and all else is at 0 K. With the Fermi level less than 0.54 eV above the valence-band top, or less than 0.48 eV below the conduction-band bottom, its energy is below zero, so it would form until it had pushed the Fermi level back.", "The level (+3/+2) lies inside r²SCAN's own valence band, and would leave the gap if it moved with that edge to HSE06's. The level (+2/+1) lies inside r²SCAN's own valence band, and would leave the gap if it moved with that edge to HSE06's. The charge +2 is stable by only 0.10 eV, which is within this method's error, so it may not be stable at all. Each charge's spin was chosen at a k-point that splits degenerate levels, and in PBEsol unless another came close there, so a higher one may be the true one. Only its likeliest places were calculated, so a lower one may have been missed. Only the nearest neighbours are listed, so longer bonds may be left out.", "The remaining notes are on the crystal's structure and ground state.", "The crystal lies 13 meV per atom above another structure of this formula, one from OQMD in space group P-3m1."]}, "run_times": {"this_property": ["Our DFT code, r²SCAN single point, 2 runs (4 atoms): 6 s (108 k-points) and 7 s (400 k-points) on 4 vCPUs (AMD EPYC).", "Our DFT code, HSE06 single point with band energies (4 atoms, 196 k-points, bands at 5 k-points): 43 s on 16 vCPUs (AMD EPYC).", "Our DFT code, r²SCAN single point with band energies (4 atoms, 196 k-points, bands at 4 k-points): 6 s on 4 vCPUs (AMD EPYC).", "Our DFT code, r²SCAN DFPT Γ-point phonons, permittivity and Born charges with their ground state (4 atoms, 196 k-points, further k-points of its own for the field's response): 27 s on 4 vCPUs (AMD EPYC).", "Our DFT code, r²SCAN DFPT Γ-point phonons with their ground state (4 atoms, 784 k-points): 12 s on 16 vCPUs (AMD EPYC).", "pydefect, finite-size charge corrections, 31 runs: 2 to 3 s each on 4 vCPUs (AMD EPYC), summing to 68 s.", "Our DFT code, r²SCAN single point, 8 runs (1 k-point): from 18 s (48 atoms) to 4.3 min (49 atoms, spin-polarised, charged cell) on 4 vCPUs (Intel Xeon), summing to 19 min.", "Its runs, timed or not, include those on the perfect crystal, and any on an element, but not those behind its hull of competing phases."]}}